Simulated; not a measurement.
{"formula": "NiPdIrO6", "space_group": "P-31c", "property": "magnetic ground state among collinear orders", "method": {"name": "r²SCAN+U (U = 2.4 eV on Ni)", "program": "dft", "known_error": "On oxides and halides with a U in our tests, it told rightly whether a magnet has a net moment or is an antiferromagnet in 158 of 184, missed measured ordered moments by 0.3 μB on average, and gave an order to 10 of 11 that really have none. Its competing phases and elements may have used any of our builds. Put on one zero, their energies agreed within 0.13 meV per atom in nine of ten, but about one magnetic run in fifty ended in another state."}, "notes": ["The moments are spins alone, and a site's is that within a sphere whose radius is about 0.4 of its atom's shortest bond. That holds only a third to three quarters of a 4d or 5d ion's spin.", "The values with spin–orbit coupling rest on a further run, with no atom moved and the spins started along c. All the others leave it out.", "The magnetic orders were compared without spin–orbit coupling, which is strong on Ir, and can change which is lowest."], "caution": "Some of these results are doubtful; see the notes after them.", "values": {"magnetic_order": "ferrimagnetic", "kind_of_order_is_decided_in_this_method": false, "net_moment_μB_per_formula_unit": 1.0, "magnetisation_T": 0.12, "site_moments_μB": {"Ni": -1.63, "Pd": 0.04, "Ir": 0.99, "O": 0.19}, "with_spin_orbit": {"sizes_of_spin_moments_μB": {"Ni": 1.63, "Ir": 0.91, "O": 0.17}, "net_spin_moment_μB_per_formula_unit": 0.8}, "without_it_on_the_same_k_points": {"sizes_of_spin_moments_μB": {"Ni": 1.63, "Ir": 0.99, "O": 0.19}, "net_spin_moment_μB_per_formula_unit": 1.0}, "list_of_orders": [{"order": "the ground state's order (spins opposed in all of the Ir–Ni pairs at 3.64 Å, none of the Ni–Ni pairs at 4.34 Å and none at 5.06 Å)", "energy_meV_per_magnetic_atom": -51}, {"order": "spins opposed in 2/3 of the Ir–Ni pairs at 3.64 Å, none of the Ni–Ni pairs at 4.34 Å and 2/3 at 5.06 Å", "energy_meV_per_magnetic_atom": -50}, {"order": "spins opposed in half of the Ir–Ni pairs at 3.64 Å, all of the Ni–Ni pairs at 4.34 Å and 2/3 at 5.06 Å", "energy_meV_per_magnetic_atom": -40}, {"order": "parallel spins", "energy_meV_per_magnetic_atom": 0}]}, "structure": {"cell": {"a": 5.051, "c": 8.657}, "sites": [["Ni", "2b", 0, 0, 0], ["Pd", "2c", "1/3", "2/3", 0.25], ["Ir", "2d", "2/3", "1/3", 0.25], ["O", "12i", 0.0091, 0.3529, 0.6274]], "relaxed_in": "r²SCAN+U (U = 2.4 eV on Ni)", "starting_structure": "a calculated one from the Alexandria database"}, "ground_state": {"method": "r²SCAN+U", "program": "dft", "energy_above_hull_meV_per_atom": 85}, "notes_on_the_results": {"notes": ["By their coarse meshes of k-points, the list's energies can be several meV off.", "The magnetic order is undecided, since the lowest states are too close to rank with confidence. One of them has opposed spins and no net moment, and the values are for another. Spins are opposed in all of the Ir–Ni pairs at 3.63 Å and in none of the Ni–Ni pairs at 4.33 Å.", "This is the lowest state found from 12 collinear starts. The list's distances and energies, per Ni or Ir atom, are from rougher runs with fewer k-points, on the structure relaxed from parallel spins. With the two compared states relaxed and with the full k-points, this state lies 55 meV per Ni or Ir atom below parallel spins. The gap depends on the order: in r²SCAN+U and on the same k-points, another state, with opposed spins and no net moment, has a gap that is 0.23 eV wider. The list leaves out further states, from −32 up.", "The electrons with a U may settle in several states, and this is the lowest that a search found in this cell.", "The crystal has moments on Ir, which has no U, and in our tests on such compounds so narrow a gap in r²SCAN+U was typically a seventh of HSE06's."]}}